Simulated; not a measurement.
{"formula": "NaCe2Br6", "space_group": "P-31m", "property": "orbital make-up of the electronic states", "method": {"name": "r²SCAN+U (U = 1 eV on Ce), with Löwdin's projections of the states", "program": "dft", "known_error": "We haven't tested it with a U on an f shell, and without a U another choice of orbitals often changes a share by 10 to 60% of itself, and typically moves a centre by 0.1 eV, or by 0.3 for an early metal's d and 0.7 for a metal's p."}, "notes": ["The DFT code projects the states on free atoms' orbitals, made orthogonal by Löwdin's method, and our own script averages over energy, so counts and shares are approximate.", "A shell's centre is the mean energy of the middle 80% of its filled states, over all its element's atoms, and its marks are the means around their 10% and 90% points. Its count includes its share of the bonds, so a formally empty shell has one too.", "Energies are from the valence-band top, and states are counted down to −12 eV, or −17 for Ce 5d and Br 4p. A shell may have gaps between its marks, so its centre is a mean and needn't be a level. Weight in a distant band can pull a mark far out, and the centre too.", "The U lowers the filled states of the shell that it acts on and raises the empty ones, so these figures depend on its size.", "The shares of the highest filled and the lowest empty state are means over any states that are degenerate with them. Those within 0.3 eV can differ, since a flatter band nearby can outweigh that state.", "The rest of the states lies in shells that aren't named, such as most elements' outer s, or in no orbital, as between the atoms. Most metals' empty p shells aren't projected on, so their neighbours' counts and shares take in part of that weight.", "The d shell of Ce is wide enough to take in part of the neighbours' states, so its weight in the filled states can be too high.", "These states are calculated without spin–orbit coupling, which would split Br 4p and Ce 4f.", "The remaining notes are on the crystal's structure and ground state.", "In our tests on UO₂, CeO₂ and CeF₃, the gap in r²SCAN+U was about 1 to 3 eV too narrow (against the measured gaps in Chen and Kaltsoyannis, J. Phys. Chem. C 126, 11426, 2022; Lukens et al., Chemical Science, 2023; and Itoh et al., Journal of Luminescence, 2009).", "r²SCAN+U can choose the wrong magnetic order, or give one to a crystal that really has none."], "caution": "The crystal's structure or ground state is in some doubt; see the notes after the results.", "structure": {"cell": {"a": 7.565, "c": 6.566}, "sites": [["Na", "1a", 0, 0, 0], ["Ce", "2d", "1/3", "2/3", 0.5], ["Br", "6k", 0.3397, 0, 0.2475]], "relaxed_in": "r²SCAN+U (U = 1 eV on Ce)", "starting_structure": "a guess, made by putting other elements into a known structure and scaling its cell"}, "values": {"filled_shells": {"Ce 5d": {"electrons_per_atom": 1.2, "centre_eV": -5.29, "lower_mark_eV": -6.2, "upper_mark_eV": -2.0}, "Ce 4f": {"electrons_per_atom": 1.4, "centre_eV": -0.96, "lower_mark_eV": -2.2, "upper_mark_eV": 0.0}, "Br 4p": {"electrons_per_atom": 5.4, "centre_eV": -5.08, "lower_mark_eV": -5.9, "upper_mark_eV": -4.3}}, "shares_within_0.3_eV_of_the_valence_band_top_percent": {"Ce 4f": 68, "Ce 5d": 27, "Br 4p": 2, "the rest": 3}, "shares_within_0.3_eV_of_the_conduction_band_bottom_percent": {"Ce 4f": 76, "Ce 5d": 19, "Br 4p": 3, "the rest": 3}, "shares_of_the_highest_filled_state_percent": {"Ce 4f": 81, "Ce 5d": 16, "Br 4p": 1, "the rest": 2}, "shares_of_the_lowest_empty_state_percent": {"Ce 4f": 73, "Ce 5d": 22, "Br 4p": 2, "the rest": 2}, "other_spins_edge_below_the_valence_band_top_eV": 4.08, "other_spins_edge_above_the_conduction_band_bottom_eV": 0.47, "top_and_bottom_have_opposite_spins": false}, "ground_state": {"method": "r²SCAN+U", "program": "dft", "energy_above_hull_meV_per_atom": 45, "magnetic_order": "ferromagnetic", "kind_of_order_is_decided_in_this_method": false}, "notes_on_the_results": {"notes": ["The remaining notes are on the crystal's structure and ground state.", "The crystal's relaxation moved far from the starting structure.", "The magnetic order is undecided, since the lowest states are too close to rank with confidence.", "In its magnetic order, a distortion strains the crystal by up to 1.1% and shifts atoms by up to 0.08 Å, which is averaged out in the structure that is given.", "The electrons with a U may settle in several states, and this is the lowest that a search found in this cell."]}, "run_times": {"this_property": ["r²SCAN+U single point with density of states (9 atoms, 5×5×5 k-mesh, 9×9×9 k-mesh for the density of states, spin-polarised): 1.7 min on 16 vCPUs (Intel Xeon)."]}}